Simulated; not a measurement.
{"series": "on α-cristobalite SiO₂(101) with 4.9 single silanols per nm²: first AlMe₂Cl monomer binds at O–H and loses Me as CH₄; and in this step HY replaces the grafted group's Me with Y, releasing CH₄", "what_changes": "the molecule HY", "about": "These values are gathered from the members' own records, and the series may have further members that aren't given here. A pair of members is compared in the methods that have both. The methods disagree on it if two put it in opposite orders, each by more than any stated margin, and it's otherwise too close to tell if one is within that margin. Signs are counted likewise. A percentage is null where the mean size is within the margin. Agreement between methods doesn't show that they're right.", "quantities": [{"quantity": "the barrier from the lowest earlier minimum on the surface to the saddle, in eV", "methods_and_checks": [{"for": ["H₂"], "about": "Plane-wave PAW DFT on slabs in VASP 6.6.1, with no zero-point terms. A learned potential proposed the structures, r²SCAN+rVV10 converged them, and any other method is a single point on those. This sort of step missed our check against measurements. Against 4 measured apparent activation energies, of silanes with silica's OH and of water with Al–CH₃, with zero-point terms added, r²SCAN+rVV10 was off by 0.27 eV on average (31% of their mean size), and too low in 2. On the same structures the error was 0.26 eV (30%) in HSE06-D3(BJ), 0.28 eV (33%) in rev-vdW-DF2, 0.48 eV (56%) in RPBE. Of 5 differences over 0.3 eV between those cases, r²SCAN+rVV10 had the right sign in 3, and was off by 0.45 eV (55%) on average. One reference was measured in supercritical CO₂, and one is our slope through two measured rates. No barrier of a metal precursor, or on a nitride, was checked. As a rough test of energies, one molecule's ligand exchanges in r²SCAN+rVV10 released this share of a whole cycle's measured heat, which includes the film's condensation: 72% for Al₂O₃. These checks, and any counts of repeated searches, are from calculations in our DFT code, another code. On our DFT code's structures for 81 cases, VASP's barriers and energies differed from that code's by a mean 0.016 eV in r²SCAN+rVV10 (1.4% of their mean size), by 0.009 eV or less in HSE06-D3(BJ) and RPBE (under 1%), and by 0.031 eV in rev-vdW-DF2 (3%). In the 38 quickest of 64 cases that were repeated whole, r²SCAN+rVV10's values differed by a median 0.013 eV (1%). But three of those searches ended with another path or site, and had values up to fourfold, or 1.5 eV, apart. RPBE has no dispersion term, so can put a state that dispersion binds, as it does a large adsorbed molecule, far too high. The methods' agreement is therefore also counted without it."}, {"for": ["H₂O₂", "N₂H₄"], "about": "Plane-wave PAW DFT on slabs in VASP 6.6.1, with no zero-point terms. A learned potential proposed the structures, r²SCAN+rVV10 converged them, and any other method is a single point on those. This sort of step missed our check against measurements. Against 4 measured apparent activation energies, of silanes with silica's OH and of water with Al–CH₃, with zero-point terms added, r²SCAN+rVV10 was off by 0.27 eV on average (31% of their mean size), and too low in 2. On the same structures the error was 0.26 eV (30%) in HSE06-D3(BJ), 0.28 eV (33%) in rev-vdW-DF2, 0.48 eV (56%) in RPBE. Of 5 differences over 0.3 eV between those cases, r²SCAN+rVV10 had the right sign in 3, and was off by 0.45 eV (55%) on average. One reference was measured in supercritical CO₂, and one is our slope through two measured rates. No barrier of a metal precursor, or on a nitride, was checked. As a rough test of energies, one molecule's ligand exchanges in r²SCAN+rVV10 released this share of a whole cycle's measured heat, which includes the film's condensation: 72% for Al₂O₃. These checks, and any counts of repeated searches, are from calculations in our DFT code, another code. On our DFT code's structures for 81 cases, VASP's barriers and energies differed from that code's by a mean 0.016 eV in r²SCAN+rVV10 (1.4% of their mean size), by 0.009 eV or less in HSE06-D3(BJ) and RPBE (under 1%), and by 0.031 eV in rev-vdW-DF2 (3%). In the 38 quickest of 64 cases that were repeated whole, r²SCAN+rVV10's values differed by a median 0.013 eV (1%). But three of those searches ended with another path or site, and had values up to fourfold, or 1.5 eV, apart. RPBE has no dispersion term, so can put a state that dispersion binds, as it does a large adsorbed molecule, far too high. The methods' agreement is therefore also counted without it. A value “on a cluster” is a hybrid's on the slab, corrected to the named method on a cluster that is cut from it, and so isn't independent of that hybrid's."}], "members": [{"member": "H₂", "r²SCAN+rVV10": 1.81, "HSE06-D3(BJ)": 1.89, "rev-vdW-DF2": 1.88, "RPBE": 1.94}, {"member": "H₂O₂", "r²SCAN+rVV10": 1.07, "CCSD(T) on a cluster": 1.27, "HSE06-D3(BJ)": 1.13, "rev-vdW-DF2": 1.03, "RPBE": 0.98, "ωB97M-V on a cluster": 1.23}, {"member": "N₂H₄", "note": "Its own record lists a doubt.", "r²SCAN+rVV10": 1.32, "CCSD(T) on a cluster": 1.52, "HSE06-D3(BJ)": 1.39, "rev-vdW-DF2": 1.26, "RPBE": 1.31, "ωB97M-V on a cluster": 1.51}], "agreement": {"margin": 0.03, "all methods but RPBE and CCSD(T) on a cluster and ωB97M-V on a cluster": {"on_each_member's_sign": {"agree": 3, "disagree": 0}, "on_each_pair's_order": {"agree": 3, "disagree": 0}}, "all methods": {"on_each_member's_sign": {"agree": 3, "disagree": 0}, "on_each_pair's_order": {"agree": 3, "disagree": 0}}, "HSE06-D3(BJ) against r²SCAN+rVV10": {"on_each_member's_sign": {"agree": 3, "disagree": 0}, "on_each_pair's_order": {"agree": 3, "disagree": 0}, "mean_difference": 0.07, "mean_absolute_difference_as_percent_of_the_mean_size": 5.0, "mean_absolute_difference_in_changes_between_members_as_percent_of_their_mean_size": 2.7}, "rev-vdW-DF2 against r²SCAN+rVV10": {"on_each_member's_sign": {"agree": 3, "disagree": 0}, "on_each_pair's_order": {"agree": 3, "disagree": 0}, "mean_difference": -0.01, "mean_absolute_difference_as_percent_of_the_mean_size": 4.0, "mean_absolute_difference_in_changes_between_members_as_percent_of_their_mean_size": 17.6}, "RPBE against r²SCAN+rVV10": {"on_each_member's_sign": {"agree": 3, "disagree": 0}, "on_each_pair's_order": {"agree": 3, "disagree": 0}, "mean_difference": 0.01, "mean_absolute_difference_as_percent_of_the_mean_size": 5.5, "mean_absolute_difference_in_changes_between_members_as_percent_of_their_mean_size": 29.7}, "CCSD(T) on a cluster against r²SCAN+rVV10": {"on_each_member's_sign": {"agree": 2, "disagree": 0}, "on_each_pair's_order": {"agree": 1, "disagree": 0}, "mean_difference": 0.2, "mean_absolute_difference_as_percent_of_the_mean_size": 16.7, "mean_absolute_difference_in_changes_between_members_as_percent_of_their_mean_size": 0.0}, "ωB97M-V on a cluster against r²SCAN+rVV10": {"on_each_member's_sign": {"agree": 2, "disagree": 0}, "on_each_pair's_order": {"agree": 1, "disagree": 0}, "mean_difference": 0.175, "mean_absolute_difference_as_percent_of_the_mean_size": 14.6, "mean_absolute_difference_in_changes_between_members_as_percent_of_their_mean_size": 12.0}}}, {"quantity": "the largest rise on the whole way from the reactants to the products, any desorption included, in eV", "methods_and_checks": [{"for": ["H₂"], "about": "Plane-wave PAW DFT on slabs in VASP 6.6.1, with no zero-point terms. A learned potential proposed the structures, r²SCAN+rVV10 converged them, and any other method is a single point on those. This sort of step missed our check against measurements. Against 4 measured apparent activation energies, of silanes with silica's OH and of water with Al–CH₃, with zero-point terms added, r²SCAN+rVV10 was off by 0.27 eV on average (31% of their mean size), and too low in 2. On the same structures the error was 0.26 eV (30%) in HSE06-D3(BJ), 0.28 eV (33%) in rev-vdW-DF2, 0.48 eV (56%) in RPBE. Of 5 differences over 0.3 eV between those cases, r²SCAN+rVV10 had the right sign in 3, and was off by 0.45 eV (55%) on average. One reference was measured in supercritical CO₂, and one is our slope through two measured rates. No barrier of a metal precursor, or on a nitride, was checked. As a rough test of energies, one molecule's ligand exchanges in r²SCAN+rVV10 released this share of a whole cycle's measured heat, which includes the film's condensation: 72% for Al₂O₃. These checks, and any counts of repeated searches, are from calculations in our DFT code, another code. On our DFT code's structures for 81 cases, VASP's barriers and energies differed from that code's by a mean 0.016 eV in r²SCAN+rVV10 (1.4% of their mean size), by 0.009 eV or less in HSE06-D3(BJ) and RPBE (under 1%), and by 0.031 eV in rev-vdW-DF2 (3%). In the 38 quickest of 64 cases that were repeated whole, r²SCAN+rVV10's values differed by a median 0.013 eV (1%). But three of those searches ended with another path or site, and had values up to fourfold, or 1.5 eV, apart. RPBE has no dispersion term, so can put a state that dispersion binds, as it does a large adsorbed molecule, far too high. The methods' agreement is therefore also counted without it."}, {"for": ["H₂O₂", "N₂H₄"], "about": "Plane-wave PAW DFT on slabs in VASP 6.6.1, with no zero-point terms. A learned potential proposed the structures, r²SCAN+rVV10 converged them, and any other method is a single point on those. This sort of step missed our check against measurements. Against 4 measured apparent activation energies, of silanes with silica's OH and of water with Al–CH₃, with zero-point terms added, r²SCAN+rVV10 was off by 0.27 eV on average (31% of their mean size), and too low in 2. On the same structures the error was 0.26 eV (30%) in HSE06-D3(BJ), 0.28 eV (33%) in rev-vdW-DF2, 0.48 eV (56%) in RPBE. Of 5 differences over 0.3 eV between those cases, r²SCAN+rVV10 had the right sign in 3, and was off by 0.45 eV (55%) on average. One reference was measured in supercritical CO₂, and one is our slope through two measured rates. No barrier of a metal precursor, or on a nitride, was checked. As a rough test of energies, one molecule's ligand exchanges in r²SCAN+rVV10 released this share of a whole cycle's measured heat, which includes the film's condensation: 72% for Al₂O₃. These checks, and any counts of repeated searches, are from calculations in our DFT code, another code. On our DFT code's structures for 81 cases, VASP's barriers and energies differed from that code's by a mean 0.016 eV in r²SCAN+rVV10 (1.4% of their mean size), by 0.009 eV or less in HSE06-D3(BJ) and RPBE (under 1%), and by 0.031 eV in rev-vdW-DF2 (3%). In the 38 quickest of 64 cases that were repeated whole, r²SCAN+rVV10's values differed by a median 0.013 eV (1%). But three of those searches ended with another path or site, and had values up to fourfold, or 1.5 eV, apart. RPBE has no dispersion term, so can put a state that dispersion binds, as it does a large adsorbed molecule, far too high. The methods' agreement is therefore also counted without it. A value “on a cluster” is a hybrid's on the slab, corrected to the named method on a cluster that is cut from it, and so isn't independent of that hybrid's."}], "members": [{"member": "H₂", "r²SCAN+rVV10": 1.81, "HSE06-D3(BJ)": 1.89, "rev-vdW-DF2": 1.88, "RPBE": 1.98}, {"member": "H₂O₂", "r²SCAN+rVV10": 1.07, "CCSD(T) on a cluster": 1.27, "HSE06-D3(BJ)": 1.13, "rev-vdW-DF2": 1.03, "RPBE": 0.98, "ωB97M-V on a cluster": 1.23}, {"member": "N₂H₄", "note": "Its own record lists a doubt.", "r²SCAN+rVV10": 1.32, "CCSD(T) on a cluster": 1.52, "HSE06-D3(BJ)": 1.39, "rev-vdW-DF2": 1.26, "RPBE": 1.31, "ωB97M-V on a cluster": 1.51}], "agreement": {"margin": 0.03, "all methods but RPBE and CCSD(T) on a cluster and ωB97M-V on a cluster": {"on_each_member's_sign": {"agree": 3, "disagree": 0}, "on_each_pair's_order": {"agree": 3, "disagree": 0}}, "all methods": {"on_each_member's_sign": {"agree": 3, "disagree": 0}, "on_each_pair's_order": {"agree": 3, "disagree": 0}}, "HSE06-D3(BJ) against r²SCAN+rVV10": {"on_each_member's_sign": {"agree": 3, "disagree": 0}, "on_each_pair's_order": {"agree": 3, "disagree": 0}, "mean_difference": 0.07, "mean_absolute_difference_as_percent_of_the_mean_size": 5.0, "mean_absolute_difference_in_changes_between_members_as_percent_of_their_mean_size": 2.7}, "rev-vdW-DF2 against r²SCAN+rVV10": {"on_each_member's_sign": {"agree": 3, "disagree": 0}, "on_each_pair's_order": {"agree": 3, "disagree": 0}, "mean_difference": -0.01, "mean_absolute_difference_as_percent_of_the_mean_size": 4.0, "mean_absolute_difference_in_changes_between_members_as_percent_of_their_mean_size": 17.6}, "RPBE against r²SCAN+rVV10": {"on_each_member's_sign": {"agree": 3, "disagree": 0}, "on_each_pair's_order": {"agree": 3, "disagree": 0}, "mean_difference": 0.0233, "mean_absolute_difference_as_percent_of_the_mean_size": 6.4, "mean_absolute_difference_in_changes_between_members_as_percent_of_their_mean_size": 35.1}, "CCSD(T) on a cluster against r²SCAN+rVV10": {"on_each_member's_sign": {"agree": 2, "disagree": 0}, "on_each_pair's_order": {"agree": 1, "disagree": 0}, "mean_difference": 0.2, "mean_absolute_difference_as_percent_of_the_mean_size": 16.7, "mean_absolute_difference_in_changes_between_members_as_percent_of_their_mean_size": 0.0}, "ωB97M-V on a cluster against r²SCAN+rVV10": {"on_each_member's_sign": {"agree": 2, "disagree": 0}, "on_each_pair's_order": {"agree": 1, "disagree": 0}, "mean_difference": 0.175, "mean_absolute_difference_as_percent_of_the_mean_size": 14.6, "mean_absolute_difference_in_changes_between_members_as_percent_of_their_mean_size": 12.0}}}, {"quantity": "the saddle's energy from the gas, in eV", "methods_and_checks": [{"for": ["H₂"], "about": "Plane-wave PAW DFT on slabs in VASP 6.6.1, with no zero-point terms. A learned potential proposed the structures, r²SCAN+rVV10 converged them, and any other method is a single point on those. This sort of step missed our check against measurements. Against 4 measured apparent activation energies, of silanes with silica's OH and of water with Al–CH₃, with zero-point terms added, r²SCAN+rVV10 was off by 0.27 eV on average (31% of their mean size), and too low in 2. On the same structures the error was 0.26 eV (30%) in HSE06-D3(BJ), 0.28 eV (33%) in rev-vdW-DF2, 0.48 eV (56%) in RPBE. Of 5 differences over 0.3 eV between those cases, r²SCAN+rVV10 had the right sign in 3, and was off by 0.45 eV (55%) on average. One reference was measured in supercritical CO₂, and one is our slope through two measured rates. No barrier of a metal precursor, or on a nitride, was checked. As a rough test of energies, one molecule's ligand exchanges in r²SCAN+rVV10 released this share of a whole cycle's measured heat, which includes the film's condensation: 72% for Al₂O₃. These checks, and any counts of repeated searches, are from calculations in our DFT code, another code. On our DFT code's structures for 81 cases, VASP's barriers and energies differed from that code's by a mean 0.016 eV in r²SCAN+rVV10 (1.4% of their mean size), by 0.009 eV or less in HSE06-D3(BJ) and RPBE (under 1%), and by 0.031 eV in rev-vdW-DF2 (3%). In the 38 quickest of 64 cases that were repeated whole, r²SCAN+rVV10's values differed by a median 0.013 eV (1%). But three of those searches ended with another path or site, and had values up to fourfold, or 1.5 eV, apart. RPBE has no dispersion term, so can put a state that dispersion binds, as it does a large adsorbed molecule, far too high. The methods' agreement is therefore also counted without it."}, {"for": ["H₂O₂", "N₂H₄"], "about": "Plane-wave PAW DFT on slabs in VASP 6.6.1, with no zero-point terms. A learned potential proposed the structures, r²SCAN+rVV10 converged them, and any other method is a single point on those. This sort of step missed our check against measurements. Against 4 measured apparent activation energies, of silanes with silica's OH and of water with Al–CH₃, with zero-point terms added, r²SCAN+rVV10 was off by 0.27 eV on average (31% of their mean size), and too low in 2. On the same structures the error was 0.26 eV (30%) in HSE06-D3(BJ), 0.28 eV (33%) in rev-vdW-DF2, 0.48 eV (56%) in RPBE. Of 5 differences over 0.3 eV between those cases, r²SCAN+rVV10 had the right sign in 3, and was off by 0.45 eV (55%) on average. One reference was measured in supercritical CO₂, and one is our slope through two measured rates. No barrier of a metal precursor, or on a nitride, was checked. As a rough test of energies, one molecule's ligand exchanges in r²SCAN+rVV10 released this share of a whole cycle's measured heat, which includes the film's condensation: 72% for Al₂O₃. These checks, and any counts of repeated searches, are from calculations in our DFT code, another code. On our DFT code's structures for 81 cases, VASP's barriers and energies differed from that code's by a mean 0.016 eV in r²SCAN+rVV10 (1.4% of their mean size), by 0.009 eV or less in HSE06-D3(BJ) and RPBE (under 1%), and by 0.031 eV in rev-vdW-DF2 (3%). In the 38 quickest of 64 cases that were repeated whole, r²SCAN+rVV10's values differed by a median 0.013 eV (1%). But three of those searches ended with another path or site, and had values up to fourfold, or 1.5 eV, apart. RPBE has no dispersion term, so can put a state that dispersion binds, as it does a large adsorbed molecule, far too high. The methods' agreement is therefore also counted without it. A value “on a cluster” is a hybrid's on the slab, corrected to the named method on a cluster that is cut from it, and so isn't independent of that hybrid's."}], "members": [{"member": "H₂", "r²SCAN+rVV10": 1.74, "HSE06-D3(BJ)": 1.81, "rev-vdW-DF2": 1.81, "RPBE": 1.98}, {"member": "H₂O₂", "r²SCAN+rVV10": 0.12, "CCSD(T) on a cluster": 0.45, "HSE06-D3(BJ)": 0.29, "rev-vdW-DF2": 0.2, "RPBE": 0.61, "ωB97M-V on a cluster": 0.42}, {"member": "N₂H₄", "note": "Its own record lists a doubt.", "r²SCAN+rVV10": 0.01, "CCSD(T) on a cluster": 0.25, "HSE06-D3(BJ)": 0.09, "rev-vdW-DF2": 0.05, "RPBE": 0.44, "ωB97M-V on a cluster": 0.24}], "agreement": {"margin": 0.03, "all methods but RPBE and CCSD(T) on a cluster and ωB97M-V on a cluster": {"on_each_member's_sign": {"agree": 2, "disagree": 0, "too_close_to_tell": 1}, "on_each_pair's_order": {"agree": 3, "disagree": 0}}, "all methods": {"on_each_member's_sign": {"agree": 2, "disagree": 0, "too_close_to_tell": 1}, "on_each_pair's_order": {"agree": 3, "disagree": 0}}, "HSE06-D3(BJ) against r²SCAN+rVV10": {"on_each_member's_sign": {"agree": 2, "disagree": 0, "too_close_to_tell": 1}, "on_each_pair's_order": {"agree": 3, "disagree": 0}, "mean_difference": 0.107, "mean_absolute_difference_as_percent_of_the_mean_size": 17.1, "mean_absolute_difference_in_changes_between_members_as_percent_of_their_mean_size": 5.8}, "rev-vdW-DF2 against r²SCAN+rVV10": {"on_each_member's_sign": {"agree": 2, "disagree": 0, "too_close_to_tell": 1}, "on_each_pair's_order": {"agree": 3, "disagree": 0}, "mean_difference": 0.0633, "mean_absolute_difference_as_percent_of_the_mean_size": 10.2, "mean_absolute_difference_in_changes_between_members_as_percent_of_their_mean_size": 2.3}, "RPBE against r²SCAN+rVV10": {"on_each_member's_sign": {"agree": 2, "disagree": 0, "too_close_to_tell": 1}, "on_each_pair's_order": {"agree": 3, "disagree": 0}, "mean_difference": 0.387, "mean_absolute_difference_as_percent_of_the_mean_size": 62.0, "mean_absolute_difference_in_changes_between_members_as_percent_of_their_mean_size": 14.5}, "CCSD(T) on a cluster against r²SCAN+rVV10": {"on_each_member's_sign": {"agree": 1, "disagree": 0, "too_close_to_tell": 1}, "on_each_pair's_order": {"agree": 1, "disagree": 0}, "mean_difference": 0.285, "mean_absolute_difference_as_percent_of_the_mean_size": 438.5, "mean_absolute_difference_in_changes_between_members_as_percent_of_their_mean_size": 81.8}, "ωB97M-V on a cluster against r²SCAN+rVV10": {"on_each_member's_sign": {"agree": 1, "disagree": 0, "too_close_to_tell": 1}, "on_each_pair's_order": {"agree": 1, "disagree": 0}, "mean_difference": 0.265, "mean_absolute_difference_as_percent_of_the_mean_size": 407.7, "mean_absolute_difference_in_changes_between_members_as_percent_of_their_mean_size": 63.6}}}, {"quantity": "the adsorption energy, in eV", "methods_and_checks": [{"for": ["H₂"], "about": "Plane-wave PAW DFT on slabs in VASP 6.6.1, with no zero-point terms. A learned potential proposed the structures, r²SCAN+rVV10 converged them, and any other method is a single point on those. This sort of step missed our check against measurements. Against 4 measured apparent activation energies, of silanes with silica's OH and of water with Al–CH₃, with zero-point terms added, r²SCAN+rVV10 was off by 0.27 eV on average (31% of their mean size), and too low in 2. On the same structures the error was 0.26 eV (30%) in HSE06-D3(BJ), 0.28 eV (33%) in rev-vdW-DF2, 0.48 eV (56%) in RPBE. Of 5 differences over 0.3 eV between those cases, r²SCAN+rVV10 had the right sign in 3, and was off by 0.45 eV (55%) on average. One reference was measured in supercritical CO₂, and one is our slope through two measured rates. No barrier of a metal precursor, or on a nitride, was checked. As a rough test of energies, one molecule's ligand exchanges in r²SCAN+rVV10 released this share of a whole cycle's measured heat, which includes the film's condensation: 72% for Al₂O₃. These checks, and any counts of repeated searches, are from calculations in our DFT code, another code. On our DFT code's structures for 81 cases, VASP's barriers and energies differed from that code's by a mean 0.016 eV in r²SCAN+rVV10 (1.4% of their mean size), by 0.009 eV or less in HSE06-D3(BJ) and RPBE (under 1%), and by 0.031 eV in rev-vdW-DF2 (3%). In the 38 quickest of 64 cases that were repeated whole, r²SCAN+rVV10's values differed by a median 0.013 eV (1%). But three of those searches ended with another path or site, and had values up to fourfold, or 1.5 eV, apart. RPBE has no dispersion term, so can put a state that dispersion binds, as it does a large adsorbed molecule, far too high. The methods' agreement is therefore also counted without it."}, {"for": ["H₂O₂", "N₂H₄"], "about": "Plane-wave PAW DFT on slabs in VASP 6.6.1, with no zero-point terms. A learned potential proposed the structures, r²SCAN+rVV10 converged them, and any other method is a single point on those. This sort of step missed our check against measurements. Against 4 measured apparent activation energies, of silanes with silica's OH and of water with Al–CH₃, with zero-point terms added, r²SCAN+rVV10 was off by 0.27 eV on average (31% of their mean size), and too low in 2. On the same structures the error was 0.26 eV (30%) in HSE06-D3(BJ), 0.28 eV (33%) in rev-vdW-DF2, 0.48 eV (56%) in RPBE. Of 5 differences over 0.3 eV between those cases, r²SCAN+rVV10 had the right sign in 3, and was off by 0.45 eV (55%) on average. One reference was measured in supercritical CO₂, and one is our slope through two measured rates. No barrier of a metal precursor, or on a nitride, was checked. As a rough test of energies, one molecule's ligand exchanges in r²SCAN+rVV10 released this share of a whole cycle's measured heat, which includes the film's condensation: 72% for Al₂O₃. These checks, and any counts of repeated searches, are from calculations in our DFT code, another code. On our DFT code's structures for 81 cases, VASP's barriers and energies differed from that code's by a mean 0.016 eV in r²SCAN+rVV10 (1.4% of their mean size), by 0.009 eV or less in HSE06-D3(BJ) and RPBE (under 1%), and by 0.031 eV in rev-vdW-DF2 (3%). In the 38 quickest of 64 cases that were repeated whole, r²SCAN+rVV10's values differed by a median 0.013 eV (1%). But three of those searches ended with another path or site, and had values up to fourfold, or 1.5 eV, apart. RPBE has no dispersion term, so can put a state that dispersion binds, as it does a large adsorbed molecule, far too high. The methods' agreement is therefore also counted without it. A value “on a cluster” is a hybrid's on the slab, corrected to the named method on a cluster that is cut from it, and so isn't independent of that hybrid's."}], "members": [{"member": "H₂", "r²SCAN+rVV10": -0.07, "HSE06-D3(BJ)": -0.09, "rev-vdW-DF2": -0.07, "RPBE": 0.04}, {"member": "H₂O₂", "r²SCAN+rVV10": -0.94, "CCSD(T) on a cluster": -0.82, "HSE06-D3(BJ)": -0.84, "rev-vdW-DF2": -0.83, "RPBE": -0.37, "ωB97M-V on a cluster": -0.81}, {"member": "N₂H₄", "note": "Its own record lists a doubt. In its adsorbed state a bond of the surface's own has already changed.", "r²SCAN+rVV10": -1.32, "CCSD(T) on a cluster": -1.27, "HSE06-D3(BJ)": -1.3, "rev-vdW-DF2": -1.21, "RPBE": -0.87, "ωB97M-V on a cluster": -1.27}], "agreement": {"margin": 0.03, "all methods but RPBE and CCSD(T) on a cluster and ωB97M-V on a cluster": {"on_each_member's_sign": {"agree": 3, "disagree": 0}, "on_each_pair's_order": {"agree": 3, "disagree": 0}}, "all methods": {"on_each_member's_sign": {"agree": 2, "disagree": 1}, "on_each_pair's_order": {"agree": 3, "disagree": 0}}, "HSE06-D3(BJ) against r²SCAN+rVV10": {"on_each_member's_sign": {"agree": 3, "disagree": 0}, "on_each_pair's_order": {"agree": 3, "disagree": 0}, "mean_difference": 0.0333, "mean_absolute_difference_as_percent_of_the_mean_size": 6.0, "mean_absolute_difference_in_changes_between_members_as_percent_of_their_mean_size": 9.6}, "rev-vdW-DF2 against r²SCAN+rVV10": {"on_each_member's_sign": {"agree": 3, "disagree": 0}, "on_each_pair's_order": {"agree": 3, "disagree": 0}, "mean_difference": 0.0733, "mean_absolute_difference_as_percent_of_the_mean_size": 9.4, "mean_absolute_difference_in_changes_between_members_as_percent_of_their_mean_size": 8.8}, "RPBE against r²SCAN+rVV10": {"on_each_member's_sign": {"agree": 2, "disagree": 1}, "on_each_pair's_order": {"agree": 3, "disagree": 0}, "mean_difference": 0.377, "mean_absolute_difference_as_percent_of_the_mean_size": 48.5, "mean_absolute_difference_in_changes_between_members_as_percent_of_their_mean_size": 36.8}, "CCSD(T) on a cluster against r²SCAN+rVV10": {"on_each_member's_sign": {"agree": 2, "disagree": 0}, "on_each_pair's_order": {"agree": 1, "disagree": 0}, "mean_difference": 0.085, "mean_absolute_difference_as_percent_of_the_mean_size": 7.5, "mean_absolute_difference_in_changes_between_members_as_percent_of_their_mean_size": 18.4}, "ωB97M-V on a cluster against r²SCAN+rVV10": {"on_each_member's_sign": {"agree": 2, "disagree": 0}, "on_each_pair's_order": {"agree": 1, "disagree": 0}, "mean_difference": 0.09, "mean_absolute_difference_as_percent_of_the_mean_size": 8.0, "mean_absolute_difference_in_changes_between_members_as_percent_of_their_mean_size": 21.1}}}, {"quantity": "the reaction energy, in eV", "methods_and_checks": [{"for": ["H₂"], "about": "Plane-wave PAW DFT on slabs in VASP 6.6.1, with no zero-point terms. A learned potential proposed the structures, r²SCAN+rVV10 converged them, and any other method is a single point on those. This sort of step missed our check against measurements. Against 4 measured apparent activation energies, of silanes with silica's OH and of water with Al–CH₃, with zero-point terms added, r²SCAN+rVV10 was off by 0.27 eV on average (31% of their mean size), and too low in 2. On the same structures the error was 0.26 eV (30%) in HSE06-D3(BJ), 0.28 eV (33%) in rev-vdW-DF2, 0.48 eV (56%) in RPBE. Of 5 differences over 0.3 eV between those cases, r²SCAN+rVV10 had the right sign in 3, and was off by 0.45 eV (55%) on average. One reference was measured in supercritical CO₂, and one is our slope through two measured rates. No barrier of a metal precursor, or on a nitride, was checked. As a rough test of energies, one molecule's ligand exchanges in r²SCAN+rVV10 released this share of a whole cycle's measured heat, which includes the film's condensation: 72% for Al₂O₃. These checks, and any counts of repeated searches, are from calculations in our DFT code, another code. On our DFT code's structures for 81 cases, VASP's barriers and energies differed from that code's by a mean 0.016 eV in r²SCAN+rVV10 (1.4% of their mean size), by 0.009 eV or less in HSE06-D3(BJ) and RPBE (under 1%), and by 0.031 eV in rev-vdW-DF2 (3%). In the 38 quickest of 64 cases that were repeated whole, r²SCAN+rVV10's values differed by a median 0.013 eV (1%). But three of those searches ended with another path or site, and had values up to fourfold, or 1.5 eV, apart. RPBE has no dispersion term, so can put a state that dispersion binds, as it does a large adsorbed molecule, far too high. The methods' agreement is therefore also counted without it."}, {"for": ["H₂O₂", "N₂H₄"], "about": "Plane-wave PAW DFT on slabs in VASP 6.6.1, with no zero-point terms. A learned potential proposed the structures, r²SCAN+rVV10 converged them, and any other method is a single point on those. This sort of step missed our check against measurements. Against 4 measured apparent activation energies, of silanes with silica's OH and of water with Al–CH₃, with zero-point terms added, r²SCAN+rVV10 was off by 0.27 eV on average (31% of their mean size), and too low in 2. On the same structures the error was 0.26 eV (30%) in HSE06-D3(BJ), 0.28 eV (33%) in rev-vdW-DF2, 0.48 eV (56%) in RPBE. Of 5 differences over 0.3 eV between those cases, r²SCAN+rVV10 had the right sign in 3, and was off by 0.45 eV (55%) on average. One reference was measured in supercritical CO₂, and one is our slope through two measured rates. No barrier of a metal precursor, or on a nitride, was checked. As a rough test of energies, one molecule's ligand exchanges in r²SCAN+rVV10 released this share of a whole cycle's measured heat, which includes the film's condensation: 72% for Al₂O₃. These checks, and any counts of repeated searches, are from calculations in our DFT code, another code. On our DFT code's structures for 81 cases, VASP's barriers and energies differed from that code's by a mean 0.016 eV in r²SCAN+rVV10 (1.4% of their mean size), by 0.009 eV or less in HSE06-D3(BJ) and RPBE (under 1%), and by 0.031 eV in rev-vdW-DF2 (3%). In the 38 quickest of 64 cases that were repeated whole, r²SCAN+rVV10's values differed by a median 0.013 eV (1%). But three of those searches ended with another path or site, and had values up to fourfold, or 1.5 eV, apart. RPBE has no dispersion term, so can put a state that dispersion binds, as it does a large adsorbed molecule, far too high. The methods' agreement is therefore also counted without it. A value “on a cluster” is a hybrid's on the slab, corrected to the named method on a cluster that is cut from it, and so isn't independent of that hybrid's."}], "members": [{"member": "H₂", "r²SCAN+rVV10": -0.14, "HSE06-D3(BJ)": -0.18, "rev-vdW-DF2": -0.14, "RPBE": -0.29}, {"member": "H₂O₂", "r²SCAN+rVV10": -1.62, "HSE06-D3(BJ)": -1.43, "rev-vdW-DF2": -1.47, "RPBE": -1.43}, {"member": "N₂H₄", "note": "Its own record lists a doubt.", "r²SCAN+rVV10": -1.28, "HSE06-D3(BJ)": -1.17, "rev-vdW-DF2": -1.22, "RPBE": -0.98}], "agreement": {"margin": 0.03, "all methods but RPBE": {"on_each_member's_sign": {"agree": 3, "disagree": 0}, "on_each_pair's_order": {"agree": 3, "disagree": 0}}, "all methods": {"on_each_member's_sign": {"agree": 3, "disagree": 0}, "on_each_pair's_order": {"agree": 3, "disagree": 0}}, "HSE06-D3(BJ) against r²SCAN+rVV10": {"on_each_member's_sign": {"agree": 3, "disagree": 0}, "on_each_pair's_order": {"agree": 3, "disagree": 0}, "mean_difference": 0.0867, "mean_absolute_difference_as_percent_of_the_mean_size": 11.2, "mean_absolute_difference_in_changes_between_members_as_percent_of_their_mean_size": 15.5}, "rev-vdW-DF2 against r²SCAN+rVV10": {"on_each_member's_sign": {"agree": 3, "disagree": 0}, "on_each_pair's_order": {"agree": 3, "disagree": 0}, "mean_difference": 0.07, "mean_absolute_difference_as_percent_of_the_mean_size": 6.9, "mean_absolute_difference_in_changes_between_members_as_percent_of_their_mean_size": 10.1}, "RPBE against r²SCAN+rVV10": {"on_each_member's_sign": {"agree": 3, "disagree": 0}, "on_each_pair's_order": {"agree": 3, "disagree": 0}, "mean_difference": 0.113, "mean_absolute_difference_as_percent_of_the_mean_size": 21.1, "mean_absolute_difference_in_changes_between_members_as_percent_of_their_mean_size": 30.4}}}]}